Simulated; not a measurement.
{"formula": "LiFe2F6", "space_group": "P4_2/mnm", "property": "orbital make-up of the electronic states", "method": {"name": "r²SCAN+U (U = 2.5 eV on Fe), with Löwdin's projections of the states", "program": "our DFT code", "known_error": "In our tests on eleven compounds of Cr to Ni, VASP's U, which acts on other orbitals than our DFT code's, gave the d states 1 to 9 points more of the valence edge, in one made the lowest empty state another band's, and moved the d states' centre up by up to 0.4 eV and the anion's p down by up to 0.6 in the five where those were compared, while another choice of orbitals often changes a share by 10 to 60% of itself."}, "notes": ["Our DFT code projects the states on free atoms' orbitals, made orthogonal by Löwdin's method, and our own script averages over energy, so counts and shares are approximate.", "A shell's centre is the mean energy of the middle 80% of its filled states, over all its element's atoms, and its marks are the means around their 10% and 90% points. Its count includes its share of the bonds, so a formally empty shell has one too.", "What a shell has below the lowest energy that is counted, as in the 2s bands of N, O and F, is left out, so its count can be short.", "Energies are from the valence-band top, and states are counted down to −12 eV. A shell may have gaps between its marks, so its centre is a mean and needn't be a level. Weight in a distant band can pull a mark far out, and the centre too.", "The U lowers the filled states of the shell that it acts on and raises the empty ones, so these figures depend on its size.", "The shares of the highest filled and the lowest empty state are means over any states that are degenerate with them. Those within 0.3 eV can differ, since a flatter band nearby can outweigh that state.", "The rest of the states lies in shells that aren't named, such as most elements' outer s, or in no orbital, as between the atoms. Most metals' empty p shells aren't projected on, so their neighbours' counts and shares take in part of that weight.", "The remaining notes are on the crystal's structure and ground state.", "A measured crystal that otherwise matches it is reported with a distortion to a lower symmetry, which the calculated one lacks.", "A real form can lie above another if it is made at high pressure or temperature. DFT can also misrank two forms, as r²SCAN puts rutile above anatase, and hcp Co above bcc.", "In our tests on five chlorides and bromides, the gap in r²SCAN with a U was up to 1.5 eV too narrow. We have tested no fluoride, whose gap may be several eV too narrow.", "r²SCAN+U can choose the wrong magnetic order, or give one to a crystal that really has none."], "caution": "The crystal's structure or ground state is in some doubt; see the notes after the results.", "values": {"filled_shells": {"Fe 3d": {"electrons_per_atom": 5.8, "centre_eV": -5.87, "lower_mark_eV": -8.0, "upper_mark_eV": -1.8}, "F 2p": {"electrons_per_atom": 5.7, "centre_eV": -5.27, "lower_mark_eV": -7.4, "upper_mark_eV": -3.7}}, "shares_within_0.3_eV_of_the_valence_band_top_percent": {"Fe 3d": 92, "F 2p": 7, "the rest": 1}, "shares_within_0.3_eV_of_the_conduction_band_bottom_percent": {"Fe 3d": 94, "F 2p": 5}, "shares_of_the_highest_filled_state_percent": {"Fe 3d": 92, "F 2p": 7, "the rest": 1}, "shares_of_the_lowest_empty_state_percent": {"Fe 3d": 95, "F 2p": 5}}, "structure": {"cell": {"a": 4.67, "c": 9.103}, "sites": [["Li", "2a", 0, 0, 0], ["Fe", "4e", 0, 0, 0.3373], ["F", "4f", 0.2951, 0.2951, 0], ["F", "8j", 0.2984, 0.2984, 0.3308]], "relaxed_in": "r²SCAN+U (U = 2.5 eV on Fe)", "starting_structure": "a calculated one from the Materials Project"}, "ground_state": {"method": "r²SCAN+U", "program": "our DFT code", "energy_above_hull_meV_per_atom": 14, "magnetic_order": "antiferromagnetic"}, "notes_on_the_results": {"notes": ["The remaining notes are on the crystal's structure and ground state.", "The crystal lies 14 meV per atom above another structure of this formula, a measured one (COD 1000239) in space group P4_2nm.", "The electrons with a U may settle in several states, and this is the lowest that a search found in this cell."]}, "run_times": {"this_property": ["Our DFT code, r²SCAN+U single point with density of states (18 atoms, 144 k-points, 864-point k-mesh for the density of states, spin-polarised): 46 s on 16 vCPUs (AMD EPYC)."]}}